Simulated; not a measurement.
{"formula": "MgZrCu", "space_group": "P-62m", "property": "plasma frequency and Fermi velocity", "method": {"name": "r²SCAN", "program": "The DFT code and BoltzTraP2 26.3.1", "known_error": "In our tests on 28 metals, its plasma frequencies missed the measured ones by 13% in the median and were mostly too high, most of all in the magnets Fe and FeSn, at 1.7 and 2.6 times the measured."}, "notes": ["BoltzTraP2 interpolated the bands from 120 irreducible k-points. The sums over the Fermi surface are at 300 K, without spin–orbit coupling. The plasma frequency is Drude's, unscreened. All electrons are taken to have one mean free path λ, which isn't calculated. Correlations that make electrons heavier are left out.", "These are the figures of the magnetic order that is given, and can change much with that order.", "The remaining notes are on the crystal's structure and ground state.", "r²SCAN can give a metal moments that are too large, or that the real one lacks, and can choose the wrong order."], "values": {"plasma_frequency_eV": 2.49, "rms_fermi_velocity_1e5_m_per_s": 2.23, "resistivity_times_mean_free_path_1e-16_ohm_m2": 21.5, "lowest_plasma_frequency_eV": 2.02, "highest_plasma_frequency_eV": 3.22, "resistivity_times_mean_free_path_along_best_axis_1e-16_ohm_m2": 14.4, "resistivity_times_mean_free_path_along_worst_axis_1e-16_ohm_m2": 28.6, "spin_polarisation_of_current_percent": -31}, "structure": {"cell": {"a": 7.342, "c": 3.497}, "sites": [["Mg", "3f", 0.2547, 0, 0], ["Zr", "3g", 0.5927, 0, 0.5], ["Cu", "1b", 0, 0, 0.5], ["Cu", "2c", "1/3", "2/3", 0]], "relaxed_in": "r²SCAN", "starting_structure": "a calculated one from the Alexandria database"}, "ground_state": {"method": "r²SCAN", "program": "dft", "energy_above_hull_meV_per_atom": 78, "magnetic_order": "ferromagnetic"}, "notes_on_the_results": {"notes": ["The plasma frequency is 2.02 eV in the ab plane and 3.22 along c, with a root mean square of 2.49.", "The resistivity times λ is 28.6 × 10⁻¹⁶ Ω m² in the ab plane and 14.4 along c, with a harmonic mean of 21.5.", "The mean plasma frequency is 1.45 eV for the majority spin and 2.02 eV for the minority spin, which add in squares. In these sums the two spins have 0.32 and 0.55 states per eV and atom, with root-mean-square velocities of 2.15 and 2.27 × 10⁵ m/s. With one relaxation time, the current's spin polarisation is 31%, in favour of the minority spin."]}, "run_times": {"this_property": ["r²SCAN single point with band energies, 3 runs (9 atoms, 672 k-points, spin-polarised): from 28 s (bands at 56 k-points) to 1.7 min (bands at 320 k-points) on 16 vCPUs (Intel Xeon), summing to 2.6 min.", "BoltzTraP2, band interpolation and Boltzmann transport, 2 runs (9 atoms, 12 bands): 5 s (56 irreducible k-points) and 5 s (120 irreducible k-points) on 4 vCPUs (AMD EPYC).", "Together these used 43 vCPU-minutes."]}}